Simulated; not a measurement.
{"formula": "Cu2B2SeS3", "space_group": "C2", "property": "point defect", "of": {"defect": "S on Se's site"}, "method": {"name": "HSE06 supercell at one k-point, with the atoms held where r²SCAN left them after a search in PBEsol, and corrected for its size", "program": "VASP 6.6.1, with our DFT code for the band gap and the permittivities, and pydefect 0.10.1 for the correction", "known_error": "This sort of defect wasn't checked systematically, but donors' levels deeper than 0.1 eV were 0.3 eV from measured ones on average, and anion vacancies' 0.5 eV."}, "notes": ["Charges from +2 to −2 were calculated, in a supercell of 64 atoms whose images lie 10.2 Å apart. There, at one mean-value k-point, away from Γ, VASP relaxed 17 defect structures with PBEsol, and then, with r²SCAN, the best at each charge that the defect held. A relaxation stops, often at its first step in the second functional, once it is predicted to gain under 4 meV more in the first or 8 meV in the second, and that gain is counted. One that runs out of steps may have up to 50 meV left. The size correction (after Kumagai and Oba) uses a static permittivity of 9.2 to 9.5 by axis.", "An electron that might trap itself beside it wasn't sought. Only the nearest neighbours are listed, so longer bonds may be left out.", "The remaining notes are on the crystal's structure and ground state.", "r²SCAN puts Cu's and Ag's filled d levels too high, so such a compound's gap is typically 0.6 to 1.1 eV too narrow, and can close."], "caution": "Some of these results are doubtful; see the notes after them.", "structure": {"cell": {"a": 10.436, "b": 5.014, "c": 5.116, "beta": 118.37}, "sites": [["Cu", "4c", 0.1335, 0, 0.8728], ["B", "4c", 0.1283, 0.5226, 0.3879], ["Se", "2a", 0, 0.3104, 0], ["S", "2b", 0, 0.7168, 0.5], ["S", "4c", 0.2499, 0.7674, 0.3059]], "relaxed_in": "r²SCAN", "starting_structure": "a calculated one from the Open Quantum Materials Database"}, "values": {"host_band_gap_eV": 2.57, "stable_charges": [0], "transition_levels": []}, "ground_state": {"method": "r²SCAN", "program": "our DFT code", "energy_above_hull_meV_per_atom": 21, "magnetic_order": "none"}, "notes_on_the_results": {"notes": ["VASP then ran HSE06 on three of the defect's structures and on the perfect cell, with the atoms held. Those are the states that were stable in r²SCAN or might become so, and the hybrid hasn't tested any other charge. The valence-band top is the perfect cell's highest level, moved by r²SCAN's step from its k-point to the true top, and the gap of 2.6 eV is HSE06's by our DFT code.", "The defect is neutral at every Fermi level, with no level found in the gap. No positive state was found to be stable in the gap. No negative state was found to be stable in the gap (though the crossing (0/−2) lies only 0.31 eV inside the conduction band).", "Counting from the valence-band top, the study from r²SCAN's energies, in the same gap, has no level in the gap.", "At a charge of 0, it has 2 B at 1.96 Å and 2 Cu at 2.28 Å, where Se had 2 B at 2.08 Å and 2 Cu at 2.38 Å.", "HSE06 often makes so wide a gap too narrow, by a few tenths of an eV or, in the widest, by over 2 eV, so levels may lie further from one edge or both than is given, and one just inside the true gap may be missed."]}, "run_times": {"this_property": ["Our DFT code, r²SCAN single point (8 atoms, 75 k-points): 9 s on 4 vCPUs (AMD EPYC).", "Our DFT code, HSE06 single point with band energies (8 atoms, 75 k-points, bands at 3 k-points): 45 s on 16 vCPUs (AMD EPYC).", "Our DFT code, r²SCAN single point with band energies (8 atoms, 180 k-points, bands at 4 k-points): 15 s on 4 vCPUs (AMD EPYC).", "Our DFT code, r²SCAN DFPT Γ-point phonons, permittivity and Born charges with their ground state (8 atoms, 128 k-points, further k-points of its own for the field's response): 28 s on 16 vCPUs (AMD EPYC).", "pydefect, finite-size charge corrections, 17 runs: 2 to 3 s each on 4 vCPUs (AMD EPYC), summing to 46 s.", "Its runs, timed or not, include those on the perfect crystal, and the semilocal search for the defect's structures."]}}